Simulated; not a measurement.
{"formula": "Mg2Mo3O8", "space_group": "P6_3mc", "property": "spin–orbit splittings at the band edges", "method": {"name": "r²SCAN with spin–orbit coupling", "program": "dft", "known_error": "In our tests on 11 semiconductors with no atom heavier than tellurium, r²SCAN's split-off energies were typically 5% under the measured ones (in Carrier and Wei, arXiv:cond-mat/0403409), while its gaps are usually too narrow, and its spin splittings have had only one test against measurement (Sakano et al., arXiv:1205.3005)."}, "notes": ["The bands, and so the gap, were made self-consistent with spin–orbit coupling, with no atom moved.", "Coordinates of k are in the reciprocal axes of the conventional cell.", "The remaining notes are on the crystal's structure and ground state.", "In our tests on oxides, the gap in r²SCAN with a U missed measured ones by 0.5 eV on average, and was about as often too wide as too narrow.", "A U works against bonds between atoms of Mo or W, and favours moments in their place: in our tests with r²SCAN, it removed the pairs of MoO₂'s measured structure, and took the real La₂Mo₂O₇ from 9 to 67 meV per atom above the hull. This crystal has such bonds, so its energy above the hull is probably too high."], "values": {"r²SCAN_gap_without_the_coupling_eV": 1.99, "r²SCAN_gap_with_the_coupling_eV": 1.98, "valence_top_at": "near k = (0.44, 0, 0)", "conduction_bottom_at": "M", "valence_spin_splitting_meV": 3, "conduction_spin_splitting_meV": 0, "conduction_spin_splitting_coefficient_α_eV_Å": "under 0.05"}, "structure": {"cell": {"a": 5.764, "c": 9.909}, "sites": [["Mg", "2b", "1/3", "2/3", 0], ["Mg", "2b", "1/3", "2/3", 0.4347], ["Mo", "6c", 0.1456, 0.8544, 0.6964], ["O", "2a", 0, 0, 0.0532], ["O", "2b", "1/3", "2/3", 0.8021], ["O", "6c", 0.1678, 0.8322, 0.3129], ["O", "6c", 0.4873, 0.5127, 0.5801]], "relaxed_in": "r²SCAN+U (U = 2.7 eV on Mo)", "starting_structure": "a measured one from the Crystallography Open Database"}, "ground_state": {"method": "r²SCAN+U", "program": "dft", "energy_above_hull_meV_per_atom": 68, "magnetic_order": "none"}, "notes_on_the_results": {"notes": ["Without the coupling, neither edge is a threefold level that lies clear of the other bands, so no split-off energy is given.", "Spins at the valence edge: the band's two branches lie 2.9 meV apart. The edge lies 0.079 Å⁻¹ from M, where time reversal makes them meet, and 3.4 meV higher than the band there. That is more than the splitting, so the edge has been moved by something else, and no Rashba coefficient describes it.", "Spins at the conduction edge: the band's two branches lie within 1 meV of each other. Near M they have no splitting that is linear in k, or one with a coefficient under 0.05 eV Å."]}, "run_times": {"this_property": ["r²SCAN single point, 2 runs (26 atoms): 8 s (48 k-points) and 28 s (196 k-points) on 4 vCPUs (AMD EPYC).", "r²SCAN single point with band energies (26 atoms, 48 k-points, bands at 49 k-points): 27 s on 16 vCPUs (Intel Xeon).", "r²SCAN single point with band energies (26 atoms, 48 k-points, bands at 18 k-points): 21 s on 4 vCPUs (AMD EPYC).", "r²SCAN+SOC single point with band energies (26 atoms, 48 k-points, with a search for the band edges): 3.4 min on 16 vCPUs (AMD EPYC).", "Together these used 65 vCPU-minutes."]}}